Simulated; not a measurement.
{"formula": "Sc2MgGa", "space_group": "Fm-3m", "property": "relaxed structure and formation energy", "method": {"name": "r²SCAN", "program": "dft", "known_error": "On alloys and other crystals with few anions or none in our tests, it missed measured formation enthalpies by 0.05 eV per atom and volumes by 1.5% on average. Its competing phases and elements may have used any of our builds. Put on one zero, their energies agreed within 0.13 meV per atom in nine of ten, but about one magnetic run in fifty ended in another state."}, "notes": ["A learned potential took the relaxation's first steps, and DFT finished it. No distortion of lower symmetry was looked for, except any that an order of spins or orbitals brings, so the crystal may be unstable against one.", "The hull is built from a list of measured and predicted phases of these elements, in the same method. Most of those were relaxed by a learned potential and then loosely by DFT, which in a few left the potential's cell as it was.", "In our tests the cohesive energies of 22 transition metals missed by 0.4 eV per atom on average, and a compound carries its elements' errors in proportion.", "The states at the Fermi level are averaged over about 0.1 eV.", "The formation energy is relative to hcp Sc (ferromagnetic in r²SCAN, unlike the real metal; the moments lower that metal by about 40 meV per Sc atom), hcp Mg and α-Ga.", "Our list of phases has no other structure of this formula, so none was compared.", "The relaxed crystal is itself among the listed phases, one from the Materials Project."], "values": {"formation_energy_eV_per_atom": -0.367, "energy_above_hull_meV_per_atom": 47, "cohesive_energy_eV_per_atom": 3.52, "band_gap_eV": 0.0, "states_at_fermi_level_per_eV_per_atom": 0.65, "unenhanced_sommerfeld_coefficient_mJ_per_K2_per_mol_of_atoms": 1.53, "density_g_per_cm3": 3.78, "volume_Å3_per_atom": 20.19, "magnetic_order": "none", "dimensions_of_bonding": 3, "is_polar": false, "nearest_neighbours_Å": {"Sc–Ga": 2.97, "Sc–Mg": 2.97}, "neighbours": {"Sc": "4 Ga at 2.97 Å, 4 Mg at 2.97 Å and 6 Sc at 3.43 Å", "Mg": "8 Sc at 2.97 Å and 6 Ga at 3.43 Å", "Ga": "8 Sc at 2.97 Å and 6 Mg at 3.43 Å"}, "lowest_mixture_of_other_formulas": [{"formula": "Sc3Ga2", "space_group": "I4/mcm", "share_of_atoms": 0.625, "formation_energy_eV_per_atom": -0.643, "structure_is_from": "the Materials Project"}, {"formula": "ScMg3", "space_group": "P6_3/mmc", "share_of_atoms": 0.25, "formation_energy_eV_per_atom": -0.033, "structure_is_from": "the Materials Project"}, {"formula": "ScMg", "space_group": "Pm-3m", "share_of_atoms": 0.125, "formation_energy_eV_per_atom": -0.039, "structure_is_from": "the Materials Project"}], "energy_above_that_mixture_meV_per_atom": 47}, "structure": {"cell": {"a": 6.862}, "sites": [["Sc", "8c", 0.25, 0.25, 0.25], ["Mg", "4a", 0, 0, 0], ["Ga", "4b", 0.5, 0.5, 0.5]], "relaxed_in": "r²SCAN", "before_relaxation": {"source": "a calculated one from the Materials Project", "space_group": "Fm-3m", "cell": {"a": 6.891}, "sites": [["Sc", "8c", 0.25, 0.25, 0.25], ["Mg", "4a", 0, 0, 0], ["Ga", "4b", 0.5, 0.5, 0.5]]}}, "notes_on_the_results": {"notes": ["No lower state came from starting with parallel or opposed spins."]}, "run_times": {"relaxation_and_ground_state": ["The learned potential PET-MAD, first guess at the structure, which DFT may not use (4 atoms): 18 s on 4 vCPUs (AMD EPYC).", "r²SCAN single point, 16 runs: from 5 s (4 atoms, 432 k-points, light settings) to 14 s (8 atoms, 256 k-points, spin-polarised, light settings) on 4 vCPUs (AMD EPYC), summing to 2.3 min.", "r²SCAN relaxation, 2 runs (4 atoms, 4 steps): 8 s (8×8×8 k-mesh) and 13 s (14×14×14 k-mesh) on 4 vCPUs (AMD EPYC).", "r²SCAN single point with band energies (4 atoms, 8×8×8 k-mesh, bands at 108 k-points): 7 s on 4 vCPUs (AMD EPYC).", "Together these used 12 vCPU-minutes."]}}